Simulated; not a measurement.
{"formula": "AgAlS2", "space_group": "I-42d", "property": "relaxed structure and ground state", "method": {"name": "OFR2", "program": "VASP 6.6.1", "in_general": "The crystal is relaxed with density functional theory in VASP, a plane-wave PAW code, using OFR2, a meta-GGA functional that takes the density's Laplacian in place of the orbitals' kinetic energy, with spin. DFT starts from a learned potential's guess (PET-MAD or PET-OMat) where that lies near the starting structure, and from the starting structure too where the guess goes far. A few collinear magnetic orders are tried wherever a moment survives, and the relaxation keeps the starting symmetry unless such an order lowers it. All this is at 0 K, for perfectly ordered crystals, without zero-point energy, spin–orbit coupling, a Hubbard U or long-range dispersion forces. VASP gives the energies, forces and stresses, and our own optimiser moves the atoms and the cell, with the stress corrected for the finite cutoff. In our tests 14 of 17 magnets with up to four atoms gave a result, for 4 to 38 core-hours each, and most larger ones hadn't after three hours on 16 CPUs. Its stress missed its energy's slope by enough to move the volumes of elemental H, Mn and Fe by 4 to 5%, and its forces on Zr were noisy by up to 0.08 eV/Å. Two elements that it doesn't take here converged in it to energies that seem too low by over 0.1 eV per atom, and a compound could do the same.", "caveats": ["In our tests this functional took one or more elements, which it isn't run on, to energies that seem too low by over 0.1 eV per atom. A compound could do the same."]}, "structure": {"cell": {"a": 5.683, "c": 10.334}, "sites": [["Ag", "4a", 0, 0, 0], ["Al", "4b", 0, 0, 0.5], ["S", "8d", 0.2913, 0.25, 0.125]], "relaxed_in": "OFR2", "starting_structure": "a measured one from the Crystallography Open Database", "before_relaxation": {"space_group": "I-42d", "cell": {"a": 5.695, "c": 10.26}, "sites": [["Ag", "4a", 0, 0, 0], ["Al", "4b", 0, 0, 0.5], ["S", "8d", 0.3, 0.25, 0.125]]}}, "values": {"volume_Å3_per_atom": 20.86, "density_g_per_cm3": 3.96, "formation_energy_eV_per_atom": -0.802, "band_gap_eV": 2.06, "least_direct_gap_eV": 2.06, "magnetic_order": "none"}, "measured": ["Measured at an unlisted temperature: a = 5.695 Å and c = 10.260 Å (Hahn et al., Zeitschrift für anorganische und allgemeine Chemie, 1953; COD 1509153). The relaxed volume is 0.3% larger. In the measured cell, the relaxed fractional coordinates put every atom within 0.05 Å of its measured place."], "notes_on_the_results": {"notes": ["Relaxed AgAlS₂: space group I-42d, 8 atoms in the primitive cell, 20.86 Å³ per atom, 3.96 g/cm³", "Neighbours: Ag has 4 S at 2.54 Å [AgS₄ tetrahedron, angles 105 to 119°]. Al has 4 S at 2.26 Å [AlS₄ tetrahedron]. S has 2 Al at 2.26 Å (117° apart) and 2 Ag at 2.54 Å. The shortest Ag–Ag distance is 3.84 Å, Ag–Al 3.84 Å and Al–Al 3.84 Å.", "Formation energy: −0.802 eV per atom, from fcc Ag (space group Fm-3m), fcc Al (space group Fm-3m) and orthorhombic S₈ (space group Fddd).", "Magnetism: no moments survive from a start with parallel spins.", "Band gap (OFR2): 2.06 eV, direct, at Γ."]}, "run_times": {"this_calculation": ["VASP, OFR2 single point, 2 runs (8 atoms): 63 s (32 k-points, spin-polarised, light settings) and 1.7 min (147 k-points) on 4 vCPUs (Intel Xeon).", "The learned potential PET-OMat, finite-difference Hessian to precondition DFT's relaxation (8 atoms): 6 s on 4 vCPUs (Intel Xeon).", "VASP, OFR2 relaxation (8 atoms, 32 k-points, 3 steps): 2.6 min on 16 vCPUs (AMD EPYC).", "VASP, OFR2 single point with band energies (8 atoms, 75 k-points, bands at 60 k-points): 2.8 min on 4 vCPUs (Intel Xeon).", "Together these used 64 vCPU-minutes."]}}